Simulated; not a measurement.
{"formula": "ZrFe4Au", "space_group": "F-43m", "property": "optical response and colour of a metal", "method": {"name": "r²SCAN", "program": "dft", "known_error": "In our tests on 21 metals, its reflectance near 633 nm missed the measured one by 4 percentage points in the median, but by 19 to 28 in copper, TiN and AuAl₂, and in an earlier test by 38 in VN."}, "notes": ["The spectrum is that of independent particles, without local fields or spin–orbit coupling. The free electrons' damping isn't calculated, but taken as 0.1 eV. The transitions between bands are smeared by 0.1 eV, and their lifetimes, which would smooth peaks and dips, are left out.", "A reflectance is a flat surface's at normal incidence, and the colour is that of its mirror reflection in daylight. They and ε are means over polarisations. The film is free-standing and has that mean ε, and the sunlight is AM1.5G. The sphere is far smaller than the wavelength, and a value for a range is a mean over photon energy.", "These are the figures of the magnetic order that is given, and can change much with that order. The plasma energy and colour can be far off if the moments are false.", "The lowest plasmon is taken as the first energy at which ε₁ rises through zero with an ε₂ under 2, or under 5 if that zero is sharp. The strongest peak of energy loss can lie far higher. Over 8 eV ε₁ often grazes zero, so the plasmon can be many eV wide, and another zero could have counted. Its energy hasn't been tested against measurement.", "The remaining notes are on the crystal's structure and ground state.", "r²SCAN puts the magnetic metals Cr, Fe and Co too low in energy beside many of their compounds, so one that has been made can seem unstable, most of all where that element is among its competing phases.", "r²SCAN can give a metal moments that are too large, or that the real one lacks, and can choose the wrong order."], "structure": {"cell": {"a": 6.977}, "sites": [["Zr", "4a", 0, 0, 0], ["Fe", "16e", 0.6259, 0.6259, 0.6259], ["Au", "4c", 0.25, 0.25, 0.25]], "relaxed_in": "r²SCAN", "starting_structure": "a calculated one from the Alexandria database"}, "values": {"unscreened_plasma_energy_of_free_electrons_eV": 3.06, "lowest_plasmon_eV": 13.09, "interband_onset_eV": null, "reflectance_percent": {"450 nm": 53, "550 nm": 60, "633 nm": 62, "650 nm": 62}, "permittivity_at_633_nm": {"ε1": -5.8, "ε2": 26}, "interband_ε2": {"0.5 eV": 57, "0.75 eV": 75, "1 eV": 50, "1.25 eV": 39, "1.5 eV": 35, "2 eV": 24, "3 eV": 13, "5 eV": 8.8}, "plasmonic_quality_−ε1/ε2_at_633_nm": 0.23, "colour_CIELAB": {"L*": 81, "a*": -1, "b*": 6, "C*": 6}, "sunlight_absorbed_by_an_opaque_piece_percent": 39, "daylight_through_a_10_nm_film_percent": 20, "absorption_of_a_small_sphere_in_water_um2_per_um3": {"400 to 700 nm": 15, "700 to 1350 nm": 3.8}, "mean_interband_ε2_from_800_to_2500_nm": 54}, "ground_state": {"method": "r²SCAN", "program": "dft", "energy_above_hull_meV_per_atom": 69, "magnetic_order": "ferrimagnetic"}, "notes_on_the_results": {"notes": ["The mean ε₁ first rises through zero at 0.34 eV, but with an ε₂ of 68 that is too damped to count as a plasmon. The lowest zero that is sharp, or has little loss, is the plasmon at 13.09 eV.", "Up to 8 eV, the mean ε₂ of the transitions between bands has a local peak of 88 at 0.7 eV. It is already over 1 at 0.3 eV, the lowest energy that is looked at, so no onset is given. A clear window, in which it stays under 1 just above the plasmon, is looked for only where the plasmon lies under 5 eV.", "The absorption of a small sphere of it in water has no strong, clear peak between 0.5 and 5 eV, but rises to 61 μm² per μm³ by 5 eV. The sphere's plasmon needs ε₁ near −3.5 and a small ε₂."]}, "run_times": {"this_property": ["r²SCAN single point with independent-particle optics (6 atoms, 1,024 k-points, 105 bands, k·p interpolation between the k-points, spin-polarised): 92 s on 4 vCPUs (AMD EPYC)."]}}